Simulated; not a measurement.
{"material": "TiB on AlAs(001)", "family": "metallic compounds on III–V and II–VI semiconductors", "design": {"semiconductor": "AlAs", "face": "(001)", "contact": "TiB"}, "name": "TiB on AlAs(001)", "semiconductor": "AlAs", "semiconductor_face": "(001)", "contact": "TiB", "contact_structure": "relaxed from COD 9008946", "contact_space_group": "Pnma", "spin": "none, so any magnetic order is left out", "terminating_element": null, "segregated_element": null, "method": "Periodic cells of alternating semiconductor and contact, each with two interfaces and its own orientation of the contact, which takes the strain. The learned potential PET-MAD chose each cell's endings and arrangement. Our DFT code then relaxed all but the semiconductor's middle in r²SCAN (PAW, 480 eV). A barrier joins r²SCAN's Fermi level to the bulk's HSE06 band edges through the electrostatic potential in that middle, with spin–orbit coupling in the valence edge. It and the interface energy are means of the cell's two interfaces. The interface energy is against the bulk semiconductor and the strained contact, whose strain energy is the learned potential's, at the chemical potentials given, which are in the middle of any range that is left free, and against the pure element for any added atoms. That with no reservoir has each cell at the potentials that favour it least, of those that the two crystals allow. A relaxation has settled once its forces are under 0.12 eV/Å and the next step promises under 0.03 eV, or once they are under 0.35 eV/Å and two steps have gained under 0.03 eV.", "check_against_measurements": {"summary": "This method failed its comparison with measurements on such contacts. Against 47 published barriers of cleanly laid contacts on III–V crystals, nearly all pure metals and two on an antimony-covered face, it was 0.30 eV off (root mean square), and 0.19 eV too low on average. The difference between two contacts on one crystal was 0.22 eV off, which is worse than the 0.17 eV of predicting none, though the difference between two semiconductors under one metal did beat that. These compounds, the ordered alloys and interface energies are unchecked. So these values are this method's, and aren't known to be a real contact's.", "properties": {}}, "notes": ["arsenic's chemical potential is against its layers as r²SCAN relaxed them, which lie much further apart than in grey arsenic", "every interface is clean and at 0 K; the search lets the outer 3 to 4 Å of each crystal mix, which for a reactive metal can take up most or all of the contact, as that may be only 11 Å thick", "the search is short and can miss the lowest arrangement, and the barriers have no image lowering or band bending", "the k-mesh is shifted to leave out the zone's centre, so states at a band's very edge aren't sampled; a negative barrier means that the Fermi level lies in the band, and its size is rough", "VASP supplied the band edges' small steps from the k-mesh to the true extrema, and the spin–orbit shift"], "caution": "Some of these results are doubtful; see the notes after them.", "electron_barrier_eV": 0.7, "hole_barrier_eV": 1.29, "hse06_band_gap_eV": 1.99, "interface_energy_J_per_m2": 1.39, "interface_energy_with_no_reservoir_J_per_m2": 2.67, "values_are": "means over the cells", "cells_without_a_result": 0, "barrier_standard_error_eV": 0.11, "barrier_standard_error_is": "from these cells' scatter", "chemical_potentials_against_the_elements_eV": {"Al": -0.63, "As": -0.63, "Ti": -0.9, "B": -0.9}, "cells": [{"contact_face": "(101)", "contact_strains_percent": [5.4, -1.2], "area_angstrom2": 96.7, "formula": "Al48As55B48Ti56", "electron_barrier_eV": 0.59, "hole_barrier_eV": 1.41, "interface_energy_J_per_m2": 1.19, "rough_electron_barriers_at_the_semiconductors_upper_and_lower_faces_from_the_field_in_its_middle_eV": [0.67, 0.5], "k_mesh": [4, 2, 1], "largest_force_eV_per_angstrom": 0.067, "relaxation_settled": true, "thickest_mixed_layer_angstrom": 0.0, "contact_atoms": 104, "contact_atoms_over_3.6_angstrom_from_the_semiconductors": 75, "structure_from_the_learned_potential": {"lattice_angstrom": [[8.028, 0.0, 0.0], [0.0, 12.041, 0.0], [-1.917, 1.304, 36.961]], "species": ["Ti", "Ti", "Ti", "Ti", "B", "B", "B", "B", "B", "B", "B", "B", "B", "B", "B", "B", "B", "B", "B", "B", "Ti", "Ti", "Ti", "Ti", "Ti", "Ti", "Ti", "Ti", "Ti", "Ti", "Ti", "Ti", "As", "As", "As", "As", "As", "As", "Al", "Al", "Al", "Al", "Al", "Al", "As", "As", "As", "As", "As", "As", "Al", "Al", "Al", "Al", "Al", "Al", "As", "As", "As", "As", "As", "As", "Al", "Al", "Al", "Al", "Al", "Al", "As", "As", "As", "As", "As", "As", "Al", "Al", "Al", "Al", "Al", "Al", "As", "As", "As", "As", "As", "As", "Al", "Al", "Al", "Al", "Al", "Al", "As", "As", "As", "As", "As", "As", "Al", "Al", "Al", "Al", "Al", "Al", "As", "As", "As", "As", "As", "As", "Al", "Al", "Al", "Al", "Al", "Al", "As", "As", "As", "As", "As", "As", "Al", "Al", "Al", "Al", "Al", "Al", "As", "As", "As", "As", "As", "As", "As", "Ti", "Ti", "Ti", "Ti", "Ti", "Ti", "Ti", "Ti", "Ti", "Ti", "Ti", "Ti", "B", "B", "B", "B", "B", "B", "B", "B", "B", "B", "B", "B", "B", "B", "B", "B", "Ti", "Ti", "Ti", "Ti", "Ti", "Ti", "Ti", "Ti", "Ti", "Ti", "Ti", "Ti", "Ti", "Ti", "Ti", "Ti", "B", "B", "B", "B", "B", "B", "B", "B", "B", "B", "B", "B", "B", "B", "B", "B", "Ti", "Ti", "Ti", "Ti", "Ti", "Ti", "Ti", "Ti", "Ti", "Ti", "Ti", "Ti"], "cartesian_positions_angstrom": [[3.866, 11.57, -15.536], [3.866, 8.559, -15.532], [3.857, 2.538, -15.502], [3.857, 5.551, -15.5], [5.768, 10.067, -15.382], [5.752, 1.044, -15.339], [5.753, 7.049, -15.332], [5.733, 4.046, -15.267], [1.421, 2.54, -15.014], [1.419, 5.551, -15.012], [1.443, 11.565, -14.97], [1.441, 8.566, -14.97], [2.268, 4.044, -14.509], [2.282, 1.026, -14.504], [2.278, 7.062, -14.503], [2.295, 10.066, -14.478], [6.014, 11.57, -14.458], [6.012, 8.564, -14.454], [5.958, 5.555, -14.404], [5.96, 2.535, -14.407], [7.844, 1.021, -14.078], [7.842, 10.069, -14.092], [7.841, 7.07, -14.06], [7.838, 4.042, -13.918], [4.674, 10.067, -13.393], [4.631, 0.972, -13.315], [4.627, 7.117, -13.306], [4.568, 4.042, -13.191], [2.162, 2.528, -12.839], [2.161, 5.558, -12.839], [2.145, 8.539, -12.73], [2.127, 11.592, -12.72], [8.019, 5.986, -11.637], [0.006, 2.03, -11.636], [0.174, 10.026, -11.543], [4.028, 5.856, -11.192], [4.031, 2.216, -11.192], [3.849, 10.043, -11.126], [6.132, 10.029, -10.065], [6.147, 2.021, -9.977], [6.144, 5.999, -9.975], [1.913, 5.967, -9.911], [1.92, 2.058, -9.912], [1.871, 10.03, -9.773], [6.063, 8.038, -8.609], [6.066, 12.024, -8.61], [6.086, 4.01, -8.538], [1.967, 0.051, -8.498], [1.962, 7.972, -8.494], [1.944, 4.013, -8.467], [4.036, 8.021, -7.142], [4.039, 0.003, -7.141], [4.028, 4.012, -7.13], [8.004, 0.008, -7.074], [8.001, 8.022, -7.071], [8.012, 4.014, -7.025], [4.025, 2.003, -5.711], [4.025, 6.02, -5.711], [4.021, 10.032, -5.722], [8.018, 1.998, -5.658], [8.017, 6.03, -5.658], [8.023, 10.036, -5.681], [6.021, 10.034, -4.257], [6.021, 2.007, -4.257], [6.021, 6.021, -4.257], [2.007, 10.034, -4.257], [2.007, 2.007, -4.257], [2.007, 6.021, -4.257], [6.021, 0.0, -2.838], [6.021, 4.014, -2.838], [6.021, 8.028, -2.838], [2.007, 12.041, -2.838], [2.007, 4.014, -2.838], [2.007, 8.028, -2.838], [0.0, 8.028, -1.419], [0.0, 0.0, -1.419], [0.0, 4.014, -1.419], [4.014, 8.028, -1.419], [4.014, 0.0, -1.419], [4.014, 4.014, -1.419], [0.0, 10.034, 0.0], [0.0, 2.007, 0.0], [0.0, 6.021, 0.0], [4.014, 10.034, 0.0], [4.014, 2.007, 0.0], [4.014, 6.021, 0.0], [2.007, 6.021, 1.419], [2.007, 10.034, 1.419], [2.007, 2.007, 1.419], [6.021, 6.021, 1.419], [6.021, 10.034, 1.419], [6.021, 2.007, 1.419], [2.007, 8.028, 2.838], [2.007, 0.0, 2.838], [2.007, 4.014, 2.838], [6.021, 8.028, 2.838], [6.021, 0.0, 2.838], [6.021, 4.014, 2.838], [4.014, 4.014, 4.257], [4.014, 8.028, 4.257], [4.014, 0.0, 4.257], [8.028, 4.014, 4.257], [8.028, 8.028, 4.257], [8.028, 0.0, 4.257], [4.034, 6.015, 5.649], [4.021, 10.036, 5.683], [4.037, 2.001, 5.671], [8.007, 6.014, 5.695], [8.017, 10.044, 5.711], [8.009, 2.015, 5.723], [2.032, 5.975, 7.03], [2.039, 2.028, 7.069], [2.022, 10.05, 7.094], [5.992, 6.018, 7.112], [6.002, 10.051, 7.127], [5.99, 2.002, 7.156], [2.052, 7.968, 8.413], [2.065, 0.047, 8.503], [2.106, 4.017, 8.516], [5.984, 8.036, 8.556], [5.917, 4.035, 8.57], [5.981, 12.021, 8.63], [8.04, 3.954, 9.743], [0.052, 7.878, 9.802], [0.056, 12.008, 9.89], [3.96, 8.023, 9.95], [3.976, 0.14, 10.074], [3.986, 4.143, 10.162], [0.366, 9.87, 11.146], [0.075, 5.854, 11.23], [-0.007, 2.04, 11.243], [3.609, 10.027, 11.409], [4.016, 2.14, 11.632], [3.994, 6.235, 11.645], [5.635, 11.355, 12.529], [1.983, 8.337, 12.796], [1.856, 11.346, 12.862], [1.935, 5.343, 12.898], [1.899, 2.371, 12.905], [7.463, 3.864, 13.244], [7.41, 6.886, 13.381], [7.47, 0.858, 13.38], [7.448, 9.834, 13.426], [4.271, 3.832, 14.091], [4.233, 9.861, 14.133], [4.268, 0.872, 14.128], [4.266, 6.857, 14.172], [6.13, 5.35, 14.515], [6.087, 8.361, 14.54], [6.152, 2.352, 14.527], [1.781, 9.858, 14.578], [1.793, 6.852, 14.583], [6.12, 11.374, 14.617], [1.805, 0.84, 14.584], [1.814, 3.853, 14.611], [2.625, 8.356, 15.061], [2.637, 11.369, 15.067], [2.651, 5.351, 15.096], [2.644, 2.348, 15.101], [6.384, 3.852, 15.379], [6.35, 6.85, 15.432], [6.367, 0.862, 15.436], [6.346, 9.853, 15.462], [0.216, 5.354, 15.594], [0.229, 2.357, 15.604], [0.228, 11.372, 15.615], [0.212, 8.346, 15.623], [4.878, 8.348, 16.524], [4.86, 11.378, 16.515], [4.891, 2.358, 16.496], [4.891, 5.337, 16.5], [2.37, 9.862, 16.887], [2.379, 0.834, 16.892], [2.379, 3.851, 16.902], [2.374, 6.856, 16.895], [7.098, 9.865, 17.833], [7.102, 0.837, 17.83], [7.106, 3.848, 17.826], [7.102, 6.85, 17.834], [0.941, 8.36, 18.059], [0.942, 11.371, 18.055], [0.945, 2.343, 18.056], [0.946, 5.352, 18.059], [4.672, 9.862, 18.282], [4.672, 0.843, 18.274], [4.678, 3.849, 18.285], [4.677, 6.848, 18.296], [5.51, 8.352, 18.772], [5.507, 11.372, 18.756], [5.511, 2.346, 18.762], [5.512, 5.348, 18.779], [1.214, 9.866, 18.992], [1.215, 0.835, 18.99], [1.212, 3.845, 18.997], [1.213, 6.855, 18.998], [3.082, 8.354, 19.221], [3.085, 11.37, 19.206], [3.085, 2.344, 19.22], [3.082, 5.349, 19.236], [7.807, 8.362, 20.16], [7.814, 11.369, 20.164], [7.808, 2.334, 20.157], [7.805, 5.348, 20.155], [5.306, 9.856, 20.529], [5.306, 0.842, 20.524], [5.292, 3.858, 20.567], [5.292, 6.84, 20.572]]}, "structure_relaxed_in_r2scan": {"lattice_angstrom": [[8.028, 0.0, 0.0], [0.0, 12.041, 0.0], [-1.902, 1.314, 36.951]], "species": ["Ti", "Ti", "Ti", "Ti", "B", "B", "B", "B", "B", "B", "B", "B", "B", "B", "B", "B", "B", "B", "B", "B", "Ti", "Ti", "Ti", "Ti", "Ti", "Ti", "Ti", "Ti", "Ti", "Ti", "Ti", "Ti", "As", "As", "As", "As", "As", "As", "Al", "Al", "Al", "Al", "Al", "Al", "As", "As", "As", "As", "As", "As", "Al", "Al", "Al", "Al", "Al", "Al", "As", "As", "As", "As", "As", "As", "Al", "Al", "Al", "Al", "Al", "Al", "As", "As", "As", "As", "As", "As", "Al", "Al", "Al", "Al", "Al", "Al", "As", "As", "As", "As", "As", "As", "Al", "Al", "Al", "Al", "Al", "Al", "As", "As", "As", "As", "As", "As", "Al", "Al", "Al", "Al", "Al", "Al", "As", "As", "As", "As", "As", "As", "Al", "Al", "Al", "Al", "Al", "Al", "As", "As", "As", "As", "As", "As", "Al", "Al", "Al", "Al", "Al", "Al", "As", "As", "As", "As", "As", "As", "As", "Ti", "Ti", "Ti", "Ti", "Ti", "Ti", "Ti", "Ti", "Ti", "Ti", "Ti", "Ti", "B", "B", "B", "B", "B", "B", "B", "B", "B", "B", "B", "B", "B", "B", "B", "B", "Ti", "Ti", "Ti", "Ti", "Ti", "Ti", "Ti", "Ti", "Ti", "Ti", "Ti", "Ti", "Ti", "Ti", "Ti", "Ti", "B", "B", "B", "B", "B", "B", "B", "B", "B", "B", "B", "B", "B", "B", "B", "B", "Ti", "Ti", "Ti", "Ti", "Ti", "Ti", "Ti", "Ti", "Ti", "Ti", "Ti", "Ti"], "cartesian_positions_angstrom": [[3.857, 11.578, -15.515], [3.857, 8.551, -15.515], [3.848, 2.542, -15.499], [3.848, 5.544, -15.496], [5.744, 10.064, -15.379], [5.725, 1.038, -15.34], [5.724, 7.048, -15.335], [5.709, 4.043, -15.283], [1.413, 2.533, -15.012], [1.412, 5.552, -15.012], [1.44, 11.566, -14.974], [1.439, 8.563, -14.977], [2.231, 4.042, -14.528], [2.254, 1.026, -14.536], [2.253, 7.06, -14.536], [2.27, 10.064, -14.516], [5.995, 11.569, -14.452], [5.992, 8.558, -14.448], [5.942, 5.549, -14.396], [5.944, 2.537, -14.399], [7.795, 1.022, -14.085], [7.807, 10.065, -14.114], [7.795, 7.063, -14.078], [7.814, 4.042, -13.971], [4.699, 10.066, -13.376], [4.664, 0.994, -13.284], [4.655, 7.092, -13.277], [4.554, 4.04, -13.19], [2.172, 2.519, -12.846], [2.172, 5.564, -12.848], [2.151, 8.56, -12.792], [2.153, 11.57, -12.79], [8.031, 6.006, -11.634], [0.014, 2.028, -11.631], [0.165, 10.042, -11.565], [4.037, 5.83, -11.158], [4.036, 2.224, -11.156], [3.862, 10.033, -11.115], [6.142, 10.037, -10.073], [6.161, 2.027, -9.977], [6.158, 6.005, -9.975], [1.915, 5.983, -9.916], [1.919, 2.05, -9.913], [1.859, 10.031, -9.809], [6.07, 8.042, -8.592], [6.069, 12.032, -8.594], [6.096, 4.015, -8.524], [1.968, 0.042, -8.486], [1.965, 7.984, -8.481], [1.951, 4.016, -8.46], [4.04, 8.02, -7.147], [4.04, 0.008, -7.147], [4.035, 4.014, -7.138], [8.005, 0.01, -7.077], [8.003, 8.019, -7.074], [8.019, 4.015, -7.028], [4.024, 2.008, -5.701], [4.025, 6.02, -5.7], [4.022, 10.035, -5.713], [8.02, 1.999, -5.648], [8.019, 6.029, -5.646], [8.024, 10.036, -5.672], [6.021, 10.034, -4.257], [6.021, 2.007, -4.257], [6.021, 6.021, -4.257], [2.007, 10.034, -4.257], [2.007, 2.007, -4.257], [2.007, 6.021, -4.257], [6.021, 0.0, -2.838], [6.021, 4.014, -2.838], [6.021, 8.028, -2.838], [2.007, 12.041, -2.838], [2.007, 4.014, -2.838], [2.007, 8.028, -2.838], [0.0, 8.028, -1.419], [0.0, 0.0, -1.419], [0.0, 4.014, -1.419], [4.014, 8.028, -1.419], [4.014, 0.0, -1.419], [4.014, 4.014, -1.419], [0.0, 10.034, 0.0], [0.0, 2.007, 0.0], [0.0, 6.021, 0.0], [4.014, 10.034, 0.0], [4.014, 2.007, 0.0], [4.014, 6.021, 0.0], [2.007, 6.021, 1.419], [2.007, 10.034, 1.419], [2.007, 2.007, 1.419], [6.021, 6.021, 1.419], [6.021, 10.034, 1.419], [6.021, 2.007, 1.419], [2.007, 8.028, 2.838], [2.007, 0.0, 2.838], [2.007, 4.014, 2.838], [6.021, 8.028, 2.838], [6.021, 0.0, 2.838], [6.021, 4.014, 2.838], [4.014, 4.014, 4.257], [4.014, 8.028, 4.257], [4.014, 0.0, 4.257], [8.028, 4.014, 4.257], [8.028, 8.028, 4.257], [8.028, 0.0, 4.257], [4.038, 6.016, 5.636], [4.024, 10.035, 5.671], [4.035, 2.0, 5.657], [8.004, 6.015, 5.677], [8.015, 10.038, 5.698], [8.009, 2.01, 5.704], [2.031, 5.975, 7.018], [2.037, 2.014, 7.068], [2.022, 10.042, 7.092], [5.993, 6.011, 7.118], [6.001, 10.037, 7.137], [5.99, 1.996, 7.153], [2.061, 7.962, 8.401], [2.065, 0.032, 8.49], [2.088, 4.015, 8.479], [5.985, 8.02, 8.559], [5.904, 4.021, 8.556], [5.976, 12.019, 8.609], [8.039, 3.962, 9.74], [0.069, 7.884, 9.806], [0.057, 12.005, 9.89], [3.951, 7.985, 9.982], [3.967, 0.091, 10.092], [3.941, 4.119, 10.151], [0.356, 9.88, 11.154], [0.05, 5.862, 11.226], [-0.008, 2.053, 11.23], [3.576, 9.981, 11.423], [3.96, 2.112, 11.59], [3.972, 6.172, 11.636], [5.604, 11.38, 12.542], [1.985, 8.362, 12.853], [1.887, 11.368, 12.92], [1.923, 5.343, 12.924], [1.9, 2.383, 12.929], [7.445, 3.867, 13.271], [7.366, 6.856, 13.382], [7.438, 0.884, 13.357], [7.435, 9.84, 13.413], [4.288, 3.851, 14.153], [4.263, 9.864, 14.158], [4.291, 0.89, 14.166], [4.298, 6.877, 14.184], [6.144, 5.349, 14.525], [6.105, 8.367, 14.535], [6.165, 2.361, 14.529], [1.806, 9.867, 14.614], [1.822, 6.862, 14.612], [6.128, 11.386, 14.611], [1.83, 0.851, 14.627], [1.842, 3.862, 14.65], [2.632, 8.367, 15.073], [2.635, 11.382, 15.092], [2.657, 5.366, 15.112], [2.65, 2.355, 15.121], [6.404, 3.858, 15.413], [6.37, 6.858, 15.44], [6.383, 0.864, 15.441], [6.364, 9.864, 15.459], [0.224, 5.358, 15.598], [0.233, 2.367, 15.609], [0.234, 11.384, 15.617], [0.222, 8.356, 15.608], [4.893, 8.36, 16.529], [4.88, 11.38, 16.517], [4.905, 2.364, 16.5], [4.912, 5.351, 16.506], [2.382, 9.87, 16.902], [2.391, 0.842, 16.913], [2.399, 3.856, 16.918], [2.39, 6.87, 16.903], [7.109, 9.874, 17.822], [7.113, 0.842, 17.831], [7.12, 3.859, 17.826], [7.114, 6.861, 17.833], [0.946, 8.366, 18.055], [0.943, 11.378, 18.054], [0.951, 2.349, 18.057], [0.953, 5.36, 18.058], [4.673, 9.871, 18.287], [4.674, 0.848, 18.282], [4.679, 3.855, 18.292], [4.674, 6.858, 18.299], [5.513, 8.363, 18.765], [5.511, 11.379, 18.75], [5.518, 2.354, 18.759], [5.518, 5.358, 18.775], [1.214, 9.874, 18.993], [1.216, 0.842, 18.996], [1.215, 3.853, 18.996], [1.216, 6.864, 18.996], [3.076, 8.365, 19.22], [3.079, 11.377, 19.211], [3.081, 2.35, 19.223], [3.077, 5.361, 19.238], [7.797, 8.368, 20.141], [7.804, 11.378, 20.143], [7.8, 2.348, 20.143], [7.795, 5.357, 20.135], [5.298, 9.866, 20.522], [5.299, 0.849, 20.517], [5.28, 3.867, 20.56], [5.28, 6.849, 20.564]]}}, {"contact_face": "(100)", "contact_strains_percent": [-1.5, -1.8], "area_angstrom2": 80.6, "formula": "Al40As47B48Ti61", "electron_barrier_eV": 0.81, "hole_barrier_eV": 1.18, "interface_energy_J_per_m2": 1.59, "rough_electron_barriers_at_the_semiconductors_upper_and_lower_faces_from_the_field_in_its_middle_eV": [0.9, 0.73], "k_mesh": [4, 4, 1], "largest_force_eV_per_angstrom": 0.102, "relaxation_settled": true, "thickest_mixed_layer_angstrom": 0.5, "contact_atoms": 109, "contact_atoms_over_3.6_angstrom_from_the_semiconductors": 81, "structure_from_the_learned_potential": {"lattice_angstrom": [[4.014, 8.028, 0.0], [-8.028, 4.014, 0.0], [-3.463, 4.357, 39.193]], "species": ["Ti", "Ti", "Ti", "Ti", "Ti", "Ti", "B", "B", "B", "B", "B", "B", "B", "B", "B", "B", "B", "B", "Ti", "Ti", "Ti", "Ti", "Ti", "Ti", "Ti", "Ti", "Ti", "Ti", "Ti", "Ti", "As", "As", "As", "As", "Ti", "As", "As", "Al", "Al", "Al", "Al", "Al", "As", "As", "As", "As", "As", "Al", "Al", "Al", "Al", "Al", "As", "As", "As", "As", "As", "Al", "Al", "Al", "Al", "Al", "As", "As", "As", "As", "As", "Al", "Al", "Al", "Al", "Al", "As", "As", "As", "As", "As", "Al", "Al", "Al", "Al", "Al", "As", "As", "As", "As", "As", "Al", "Al", "Al", "Al", "Al", "As", "As", "As", "As", "As", "Al", "Al", "Al", "Al", "Al", "As", "As", "As", "As", "As", "Al", "Al", "Al", "Al", "Al", "As", "As", "As", "As", "As", "As", "Ti", "Ti", "Ti", "Ti", "Ti", "Ti", "Ti", "Ti", "Ti", "Ti", "Ti", "Ti", "B", "B", "B", "B", "B", "B", "B", "B", "B", "B", "B", "B", "Ti", "Ti", "Ti", "Ti", "Ti", "Ti", "Ti", "Ti", "Ti", "Ti", "Ti", "Ti", "B", "B", "B", "B", "B", "B", "B", "B", "B", "B", "B", "B", "Ti", "Ti", "Ti", "Ti", "Ti", "Ti", "Ti", "Ti", "Ti", "Ti", "Ti", "Ti", "B", "B", "B", "B", "B", "B", "B", "B", "B", "B", "B", "B", "Ti", "Ti", "Ti", "Ti", "Ti", "Ti"], "cartesian_positions_angstrom": [[-3.589, 4.208, -16.193], [-0.879, 2.864, -16.159], [-6.278, 5.565, -16.149], [-4.231, 9.576, -16.138], [-1.55, 8.246, -16.135], [1.119, 6.913, -16.134], [-2.517, 6.332, -15.269], [0.17, 4.964, -15.268], [-5.213, 7.644, -15.23], [-3.197, 11.656, -15.195], [-4.527, 2.297, -15.184], [2.135, 8.986, -15.18], [1.912, 5.1, -14.89], [-0.77, 6.462, -14.887], [-5.474, 3.787, -14.848], [-2.799, 2.449, -14.853], [-3.447, 7.796, -14.85], [-0.122, 1.114, -14.806], [-1.742, 4.502, -14.226], [-4.449, 5.853, -14.157], [-2.39, 9.833, -14.031], [2.948, 7.189, -13.997], [0.891, 3.21, -13.879], [0.25, 8.541, -13.85], [0.697, 5.877, -13.193], [-4.019, 3.442, -13.146], [-4.77, 8.502, -13.084], [-6.767, 4.52, -13.066], [-1.474, 1.919, -13.058], [-2.137, 6.991, -13.059], [-1.035, 4.475, -11.871], [-3.491, 10.316, -11.779], [-4.301, 6.161, -11.605], [-0.26, 7.354, -11.342], [2.321, 7.525, -11.305], [0.403, 9.803, -11.306], [0.172, 1.754, -11.119], [1.502, 4.582, -10.995], [-2.169, 6.06, -10.084], [-1.82, 10.025, -9.98], [-5.878, 5.921, -9.704], [-1.792, 2.021, -9.62], [2.071, 7.847, -8.611], [1.937, 4.048, -8.574], [-2.078, 8.031, -8.56], [-2.049, 4.134, -8.478], [-5.934, 3.887, -8.437], [0.024, 7.993, -7.196], [-4.05, 8.102, -7.131], [4.001, 8.002, -7.118], [-0.022, 4.038, -7.085], [-3.984, 3.996, -6.985], [0.015, 9.969, -5.686], [-4.026, 6.072, -5.696], [-4.02, 10.048, -5.667], [-0.001, 2.0, -5.708], [0.004, 6.041, -5.692], [2.007, 6.021, -4.257], [-2.007, 2.007, -4.257], [-2.007, 6.021, -4.257], [-2.007, 10.034, -4.257], [-6.021, 6.021, -4.257], [2.007, 8.028, -2.838], [-2.007, 4.014, -2.838], [-2.007, 8.028, -2.838], [-6.021, 4.014, -2.838], [2.007, 4.014, -2.838], [-4.014, 8.028, -1.419], [4.014, 8.028, -1.419], [0.0, 4.014, -1.419], [0.0, 8.028, -1.419], [-4.014, 4.014, -1.419], [-4.014, 10.034, 0.0], [0.0, 2.007, 0.0], [0.0, 6.021, 0.0], [-4.014, 2.007, 0.0], [-4.014, 6.021, 0.0], [-2.007, 6.021, 1.419], [-2.007, 10.034, 1.419], [-6.021, 6.021, 1.419], [2.007, 6.021, 1.419], [-2.007, 2.007, 1.419], [-2.007, 8.028, 2.838], [-6.021, 4.014, 2.838], [2.007, 4.014, 2.838], [2.007, 8.028, 2.838], [-2.007, 4.014, 2.838], [0.0, 4.014, 4.257], [0.0, 8.028, 4.257], [-4.014, 4.014, 4.257], [-4.014, 8.028, 4.257], [0.0, 0.0, 4.257], [-0.026, 6.018, 5.713], [-4.048, 2.005, 5.694], [-4.038, 6.029, 5.655], [-3.935, 10.03, 5.664], [0.011, 2.006, 5.703], [2.077, 6.003, 7.007], [-2.03, 2.013, 7.062], [-2.094, 6.033, 7.117], [-5.993, 6.08, 7.121], [-1.995, 10.003, 7.197], [2.116, 4.093, 8.511], [1.989, 7.99, 8.424], [-5.988, 4.066, 8.572], [-2.077, 3.994, 8.505], [-2.054, 7.974, 8.665], [0.018, 4.567, 9.745], [-0.056, 0.318, 9.807], [-4.059, 8.036, 10.264], [0.05, 7.258, 9.782], [-4.031, 3.789, 10.061], [-0.309, 2.499, 11.088], [-4.179, 10.762, 11.678], [-5.892, 6.73, 11.695], [-1.437, 9.81, 11.671], [-3.041, 5.412, 11.741], [1.012, 8.238, 11.824], [0.01, 6.109, 12.818], [-7.228, 4.849, 12.943], [-2.555, 7.624, 12.89], [-5.147, 8.833, 12.91], [-4.475, 3.624, 13.032], [-1.929, 2.248, 12.981], [0.496, 3.494, 13.791], [-2.849, 10.222, 13.893], [2.46, 7.516, 13.837], [-4.845, 6.17, 13.938], [-0.251, 8.891, 13.928], [-2.209, 4.846, 14.018], [1.438, 5.462, 14.624], [-0.584, 1.441, 14.678], [-5.926, 4.137, 14.713], [-1.228, 6.815, 14.674], [-3.903, 8.147, 14.697], [-3.255, 2.786, 14.748], [-7.677, 3.978, 15.069], [-0.284, 5.321, 15.042], [-5.656, 7.989, 15.053], [-2.957, 6.689, 15.082], [-2.326, 1.288, 15.081], [-4.996, 2.66, 15.118], [-6.716, 5.912, 15.989], [-4.702, 9.919, 15.98], [0.662, 7.233, 15.981], [-2.018, 8.587, 16.007], [-1.334, 3.213, 16.006], [-4.035, 4.568, 16.034], [-1.675, 5.897, 16.877], [0.322, 9.912, 16.901], [-4.367, 7.243, 16.879], [-2.368, 11.261, 16.895], [0.991, 4.564, 16.859], [2.994, 8.574, 16.879], [-2.643, 3.98, 17.811], [-0.639, 7.988, 17.799], [-5.326, 5.321, 17.807], [-3.318, 9.33, 17.799], [0.031, 2.64, 17.797], [2.033, 6.648, 17.79], [-3.574, 5.468, 18.167], [-1.572, 9.476, 18.168], [-6.255, 6.802, 18.161], [-4.252, 10.811, 18.159], [-0.898, 4.125, 18.161], [1.105, 8.132, 18.161], [-4.539, 3.54, 19.085], [-2.532, 7.549, 19.075], [-7.216, 4.877, 19.083], [-5.21, 8.888, 19.07], [-1.862, 2.2, 19.082], [0.143, 6.209, 19.07], [-2.2, 4.873, 19.968], [-0.189, 8.891, 19.964], [-4.875, 6.21, 19.968], [-2.865, 10.23, 19.963], [0.475, 3.532, 19.967], [2.486, 7.553, 19.96], [-3.241, 2.787, 20.887], [-1.237, 6.796, 20.874], [-5.917, 4.124, 20.888], [-3.911, 8.134, 20.871], [-0.566, 1.45, 20.885], [1.439, 5.463, 20.869], [-2.981, 6.652, 21.242], [-4.986, 2.64, 21.248], [-5.654, 7.987, 21.227], [-7.661, 3.981, 21.253], [-0.31, 5.316, 21.231], [-2.31, 1.302, 21.248], [-4.033, 4.56, 22.181], [-2.011, 8.578, 22.143], [-6.698, 5.899, 22.173], [-4.691, 9.91, 22.135], [-1.356, 3.224, 22.172], [0.652, 7.238, 22.148]]}, "structure_relaxed_in_r2scan": {"lattice_angstrom": [[4.014, 8.028, 0.0], [-8.028, 4.014, 0.0], [-3.466, 4.358, 39.192]], "species": ["Ti", "Ti", "Ti", "Ti", "Ti", "Ti", "B", "B", "B", "B", "B", "B", "B", "B", "B", "B", "B", "B", "Ti", "Ti", "Ti", "Ti", "Ti", "Ti", "Ti", "Ti", "Ti", "Ti", "Ti", "Ti", "As", "As", "As", "As", "Ti", "As", "As", "Al", "Al", "Al", "Al", "Al", "As", "As", "As", "As", "As", "Al", "Al", "Al", "Al", "Al", "As", "As", "As", "As", "As", "Al", "Al", "Al", "Al", "Al", "As", "As", "As", "As", "As", "Al", "Al", "Al", "Al", "Al", "As", "As", "As", "As", "As", "Al", "Al", "Al", "Al", "Al", "As", "As", "As", "As", "As", "Al", "Al", "Al", "Al", "Al", "As", "As", "As", "As", "As", "Al", "Al", "Al", "Al", "Al", "As", "As", "As", "As", "As", "Al", "Al", "Al", "Al", "Al", "As", "As", "As", "As", "As", "As", "Ti", "Ti", "Ti", "Ti", "Ti", "Ti", "Ti", "Ti", "Ti", "Ti", "Ti", "Ti", "B", "B", "B", "B", "B", "B", "B", "B", "B", "B", "B", "B", "Ti", "Ti", "Ti", "Ti", "Ti", "Ti", "Ti", "Ti", "Ti", "Ti", "Ti", "Ti", "B", "B", "B", "B", "B", "B", "B", "B", "B", "B", "B", "B", "Ti", "Ti", "Ti", "Ti", "Ti", "Ti", "Ti", "Ti", "Ti", "Ti", "Ti", "Ti", "B", "B", "B", "B", "B", "B", "B", "B", "B", "B", "B", "B", "Ti", "Ti", "Ti", "Ti", "Ti", "Ti"], "cartesian_positions_angstrom": [[-3.581, 4.212, -16.193], [-0.888, 2.878, -16.16], [-6.258, 5.574, -16.148], [-4.224, 9.583, -16.136], [-1.55, 8.252, -16.128], [1.122, 6.909, -16.143], [-2.517, 6.327, -15.26], [0.17, 4.965, -15.269], [-5.211, 7.646, -15.233], [-3.189, 11.674, -15.199], [-4.526, 2.291, -15.189], [2.144, 8.991, -15.19], [1.912, 5.099, -14.887], [-0.77, 6.464, -14.874], [-5.474, 3.788, -14.862], [-2.802, 2.441, -14.86], [-3.445, 7.796, -14.84], [-0.117, 1.129, -14.816], [-1.755, 4.493, -14.195], [-4.439, 5.856, -14.127], [-2.38, 9.843, -14.018], [2.941, 7.2, -14.003], [0.888, 3.214, -13.885], [0.268, 8.511, -13.838], [0.705, 5.857, -13.195], [-4.05, 3.407, -13.177], [-4.809, 8.504, -13.073], [-6.759, 4.559, -13.08], [-1.471, 1.899, -13.065], [-2.151, 6.941, -13.039], [-1.042, 4.476, -11.848], [-3.505, 10.35, -11.79], [-4.32, 6.192, -11.566], [-0.266, 7.335, -11.377], [2.254, 7.528, -11.324], [0.414, 9.836, -11.282], [0.206, 1.816, -11.102], [1.465, 4.543, -10.963], [-2.18, 6.056, -10.098], [-1.811, 10.022, -9.99], [-5.871, 5.912, -9.675], [-1.766, 2.014, -9.62], [2.075, 7.84, -8.6], [1.954, 4.039, -8.545], [-2.062, 8.021, -8.565], [-2.036, 4.135, -8.476], [-5.937, 3.872, -8.422], [0.035, 8.0, -7.196], [-4.039, 8.095, -7.13], [4.001, 8.002, -7.112], [-0.013, 4.03, -7.081], [-3.974, 3.99, -6.989], [0.012, 9.968, -5.675], [-4.022, 6.068, -5.688], [-4.017, 10.045, -5.657], [-0.001, 1.999, -5.691], [0.002, 6.041, -5.686], [2.007, 6.021, -4.257], [-2.007, 2.007, -4.257], [-2.007, 6.021, -4.257], [-2.007, 10.034, -4.257], [-6.021, 6.021, -4.257], [2.007, 8.028, -2.838], [-2.007, 4.014, -2.838], [-2.007, 8.028, -2.838], [-6.021, 4.014, -2.838], [2.007, 4.014, -2.838], [-4.014, 8.028, -1.419], [4.014, 8.028, -1.419], [0.0, 4.014, -1.419], [0.0, 8.028, -1.419], [-4.014, 4.014, -1.419], [-4.014, 10.034, 0.0], [0.0, 2.007, 0.0], [0.0, 6.021, 0.0], [-4.014, 2.007, 0.0], [-4.014, 6.021, 0.0], [-2.007, 6.021, 1.419], [-2.007, 10.034, 1.419], [-6.021, 6.021, 1.419], [2.007, 6.021, 1.419], [-2.007, 2.007, 1.419], [-2.007, 8.028, 2.838], [-6.021, 4.014, 2.838], [2.007, 4.014, 2.838], [2.007, 8.028, 2.838], [-2.007, 4.014, 2.838], [0.0, 4.014, 4.257], [0.0, 8.028, 4.257], [-4.014, 4.014, 4.257], [-4.014, 8.028, 4.257], [0.0, 0.0, 4.257], [-0.02, 6.017, 5.697], [-4.046, 2.003, 5.682], [-4.045, 6.028, 5.638], [-3.93, 10.028, 5.654], [0.01, 2.007, 5.691], [2.086, 5.989, 7.001], [-2.032, 2.011, 7.06], [-2.093, 6.035, 7.09], [-5.997, 6.068, 7.111], [-1.989, 9.984, 7.186], [2.122, 4.072, 8.51], [1.993, 7.982, 8.404], [-5.99, 4.052, 8.547], [-2.093, 4.006, 8.476], [-2.056, 7.956, 8.646], [0.01, 4.511, 9.747], [-0.043, 0.286, 9.799], [-4.056, 8.019, 10.269], [0.056, 7.232, 9.772], [-4.035, 3.85, 10.043], [-0.368, 2.446, 11.04], [-4.18, 10.732, 11.67], [-5.945, 6.758, 11.713], [-1.455, 9.812, 11.638], [-3.039, 5.403, 11.742], [0.979, 8.258, 11.79], [0.041, 6.088, 12.874], [-7.234, 4.848, 12.929], [-2.55, 7.629, 12.94], [-5.145, 8.808, 12.932], [-4.463, 3.617, 13.019], [-1.928, 2.294, 12.987], [0.503, 3.502, 13.806], [-2.834, 10.22, 13.912], [2.446, 7.523, 13.83], [-4.841, 6.166, 13.927], [-0.25, 8.89, 13.935], [-2.204, 4.867, 14.019], [1.448, 5.465, 14.652], [-0.579, 1.45, 14.675], [-5.92, 4.145, 14.712], [-1.223, 6.816, 14.699], [-3.897, 8.145, 14.719], [-3.253, 2.792, 14.754], [-7.676, 3.988, 15.065], [-0.279, 5.317, 15.074], [-5.651, 7.99, 15.074], [-2.961, 6.685, 15.1], [-2.324, 1.299, 15.079], [-4.99, 2.67, 15.11], [-6.71, 5.911, 16.0], [-4.696, 9.921, 15.997], [0.666, 7.247, 16.004], [-2.013, 8.592, 16.025], [-1.342, 3.216, 16.018], [-4.031, 4.577, 16.044], [-1.67, 5.897, 16.888], [0.328, 9.918, 16.905], [-4.365, 7.247, 16.894], [-2.367, 11.262, 16.894], [0.994, 4.568, 16.874], [3.002, 8.578, 16.883], [-2.645, 3.973, 17.809], [-0.638, 7.989, 17.801], [-5.328, 5.316, 17.804], [-3.319, 9.327, 17.801], [0.029, 2.635, 17.799], [2.034, 6.65, 17.794], [-3.576, 5.464, 18.182], [-1.571, 9.478, 18.178], [-6.256, 6.799, 18.173], [-4.252, 10.811, 18.172], [-0.9, 4.119, 18.174], [1.108, 8.134, 18.173], [-4.545, 3.529, 19.093], [-2.533, 7.54, 19.081], [-7.223, 4.864, 19.089], [-5.214, 8.878, 19.08], [-1.867, 2.188, 19.09], [0.134, 6.202, 19.078], [-2.202, 4.862, 19.97], [-0.189, 8.877, 19.968], [-4.882, 6.2, 19.968], [-2.874, 10.22, 19.967], [0.471, 3.525, 19.967], [2.479, 7.543, 19.968], [-3.242, 2.788, 20.889], [-1.238, 6.796, 20.875], [-5.917, 4.124, 20.887], [-3.912, 8.134, 20.868], [-0.566, 1.447, 20.887], [1.438, 5.46, 20.869], [-2.982, 6.652, 21.252], [-4.988, 2.635, 21.258], [-5.659, 7.985, 21.241], [-7.665, 3.975, 21.26], [-0.31, 5.316, 21.244], [-2.312, 1.296, 21.257], [-4.031, 4.57, 22.18], [-2.009, 8.578, 22.149], [-6.699, 5.9, 22.173], [-4.687, 9.92, 22.143], [-1.354, 3.223, 22.176], [0.652, 7.248, 22.158]]}}], "notes_on_the_results": {"notes": ["in cells 1 and 2 the two interfaces together are rich in the semiconductor's anions, as the search could choose among a face's endings and add atoms; a real contact with fewer to draw on could have another barrier", "the search could add or remove atoms at the chemical potentials given, as if from a reservoir, and the interface energy includes what that gained; had the two crystals been their only source, with pure elements left over, the same cells would give 2.67 J/m², or less if those elements reacted in turn"]}, "run_times": ["structure search with the learned potential PET-MAD, 6 runs (121 to 257 atoms): 687 to 1,221 s each on 16 vCPUs (AMD EPYC, Intel Xeon).", "r²SCAN relaxation in our DFT code, 2 runs (196 to 207 atoms): 168 to 237 s each on 16 vCPUs (AMD EPYC, Intel Xeon).", "r²SCAN single point in our DFT code (207 atoms): 1,341 s on 16 vCPUs (Intel Xeon).", "r²SCAN single point in our DFT code (196 atoms): 182 s on 60 vCPUs (AMD EPYC)."]}